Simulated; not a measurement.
{"formula": "BiMnIrO6", "space_group": "P4_2nm", "property": "electric field gradients and quadrupole couplings", "method": {"name": "r²SCAN+U (U = 1.7 eV on Mn)", "program": "our DFT code", "known_error": "In our tests on 74 crystals, none a known magnet or with a U, 83 quadrupole couplings lay typically 10% from the measured ones, but small ones can be far off, and in four salts with nearly degenerate d orbitals Fe's Mössbauer splittings were mostly 1.6 to 3 times too large."}, "notes": ["The gradients are for atoms at rest. Vzz is the tensor's principal value of largest size. A coupling is the size of eQVzz/h, for the isotope's tabulated quadrupole moment Q (Stone, IAEA, INDC(NDS)-0833, 2021, and for Bi arXiv:2503.19488). A site's number counts its element's sites in the structure's order. The gradients are calculated with harder PAW data than usual, which can change the gradients at elements other than Bi by about a tenth.", "Spin–orbit coupling is left out, which can move the gradients at and beside Bi and Ir. In our tests it moved some heavy elements' by next to nothing, and Bi's in Bi₂Se₃ by over half.", "The gradient at Ir is less sure than the known error says. In our repeats of gradients over 0.3 × 10²¹ V/m² that passed our other checks, our DFT code's and VASP's sizes differed by over a quarter at 17 of 48 sites of Ni and 12 of 44 of Ir, against 4% of all others.", "The gradients are those of the magnetic state, whose order, uneven filling of the orbitals or slight distortion can give a site a gradient or an asymmetry that the structure's symmetry forbids. Where it makes a site's atoms differ, the largest is given. An NQR line leaves out the hyperfine field of that order, which would split it.", "The remaining notes are on the crystal's structure and ground state.", "The magnetic orders were compared without spin–orbit coupling, which is strong on Ir, and can change which is lowest.", "r²SCAN+U can choose the wrong magnetic order, or give one to a crystal that really has none."], "caution": "Some of these results are doubtful; see the notes after them.", "structure": {"cell": {"a": 4.683, "c": 9.727}, "sites": [["Bi", "2a", 0, 0, 0], ["Mn", "2a", 0, 0, 0.3312], ["Ir", "2a", 0, 0, 0.6689], ["O", "4c", 0.1789, 0.1789, 0.5032], ["O", "4c", 0.1971, 0.1971, 0.822], ["O", "4c", 0.2092, 0.2092, 0.1742]], "relaxed_in": "r²SCAN+U (U = 1.7 eV on Mn)", "starting_structure": "a calculated one from the Alexandria database"}, "values": {"sites": {"Bi": {"Vzz_1e21_V_per_m2": 21.7, "asymmetry": 0.5, "Vzz_axis": "at right angles to c", "isotope": "209Bi", "quadrupole_coupling_size_MHz": 222, "highest_NQR_line_MHz": 36.2}, "Mn": {"Vzz_1e21_V_per_m2": -1.44, "asymmetry": 0.74, "isotope": "55Mn", "quadrupole_coupling_size_MHz": 11.5, "highest_NQR_line_MHz": 3.18}, "O1": {"Vzz_1e21_V_per_m2": -10.9, "asymmetry": 0.53, "isotope": "17O", "quadrupole_coupling_size_MHz": 6.75, "highest_NQR_line_MHz": 1.93}, "O2": {"Vzz_1e21_V_per_m2": -13.0, "asymmetry": 0.15, "isotope": "17O", "quadrupole_coupling_size_MHz": 8.04, "highest_NQR_line_MHz": 2.4}, "O3": {"Vzz_1e21_V_per_m2": -9.13, "asymmetry": 0.59, "isotope": "17O", "quadrupole_coupling_size_MHz": 5.65, "highest_NQR_line_MHz": 1.6}}}, "ground_state": {"method": "r²SCAN+U", "program": "our DFT code", "energy_above_hull_meV_per_atom": 97, "magnetic_order": "antiferromagnetic", "kind_of_order_is_decided_in_this_method": false}, "notes_on_the_results": {"notes": ["By Löwdin's projections, Bi's p orbital along the axis of Vzz holds 0.52 electrons, and the two across it 0.55 each on average. These counts move charge from anions to cations, so they compare only between sites with like neighbours, and to about 0.03 electron. In our tests an imbalance of under 0.2 electron followed the gradient poorly.", "At Mn, Ir, O1, O2 and O3, a coarser mesh of k-points may change the gradient by up to a quarter, or by 0.04 × 10²¹ V/m² where it is small.", "Where the asymmetry is near 1, Vzz's sign and axis say little.", "The remaining notes are on the crystal's structure and ground state.", "The magnetic order is undecided, since the lowest states are too close to rank with confidence.", "The electrons with a U may settle in several states, and this is the lowest that a search found in this cell.", "The crystal comes out as a metal with its U, which suits insulators: a U favours moments, and an order of charges or orbitals that would open a gap can be missed."]}, "run_times": {"this_property": ["Our DFT code, r²SCAN+U single point with electric field gradients, 2 runs (36 atoms, spin-polarised, 800 eV cutoff): 1.7 min (147 k-points) and 2.7 min (243 k-points) on 16 vCPUs (AMD EPYC).", "Our DFT code, r²SCAN+U single point (36 atoms, 243 k-points, spin-polarised): 72 s on 16 vCPUs (AMD EPYC).", "Together these used 89 vCPU-minutes."]}}